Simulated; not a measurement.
{"formula": "Cu2InGaTe2Se2", "space_group": "C2", "property": "Seebeck coefficient against doping and temperature", "of": {"carriers": "holes"}, "method": {"name": "Boltzmann equation at a constant relaxation time, on HSE06's bands with spin–orbit coupling, as our own script fitted them to its levels and r²SCAN's", "program": "The DFT code and BoltzTraP2 26.3.1", "known_error": "In our tests on 16 doped crystals with gaps under 1 eV in r²SCAN, it missed 66 measured coefficients by 20 μV/K in the median, and nine in ten by under 70."}, "notes": ["BoltzTraP2 interpolated the bands from 273 k-points that symmetry leaves distinct, and misses further points near the edges by about 1 meV.", "Each mass is that of one parabolic band with as many holes and the same conductivity or Seebeck coefficient.", "The values without an axis are for grains of all orientations side by side. In so low a symmetry the axes are the conductivity's principal ones, which are found anew at each doping and temperature.", "While one sign of carrier conducts, the coefficient depends on how the relaxation time changes with energy, and not on its length. The second set of values has scattering in proportion to the density of states, which in doped crystals missed measurements by more, nearly always falling short, and sometimes had the wrong sign.", "Doping only moves the Fermi level in the static crystal's bands, which is crude at 10²¹ per cm³. Phonon drag and polarons are left out, and whether the crystal can be so doped or so heated isn't calculated.", "The remaining notes are on the crystal's structure and ground state.", "r²SCAN+rVV10 puts Cu's and Ag's filled d levels too high, so such a compound's gap is typically 0.6 to 1.1 eV too narrow, and can close.", "With spin–orbit coupling a gap in r²SCAN+rVV10 is usually too narrow, so it needn't be nearer the real one than the gap without."], "caution": "Some of these results are doubtful; see the notes after them.", "values": {"net_doping_per_cm3": [1e+18, 1e+19, 1e+20, 1e+21], "seebeck_coefficient_microvolt_per_K": {"300 K": [374, 202, 99, 40], "600 K": [530, 338, 180, 79], "900 K": [577, 424, 245, 112]}, "seebeck_coefficient_with_scattering_by_density_of_states_microvolt_per_K": {"300 K": [268, 97, 32, 12], "600 K": [402, 213, 79, 25], "900 K": [138, 289, 130, 39]}, "seebeck_coefficient_by_axis_microvolt_per_K": {"best conducting": {"300 K": [353, 179, 87, 43], "600 K": [505, 315, 167, 83], "900 K": [570, 409, 236, 115]}, "second": {"300 K": [414, 233, 103, 36], "600 K": [549, 355, 186, 71], "900 K": [582, 430, 246, 104]}, "third": {"300 K": [396, 232, 115, 41], "600 K": [560, 367, 196, 81], "900 K": [584, 443, 258, 117]}}, "conductivity_over_relaxation_time_1e18_per_ohm_m_s": {"300 K": [0.077, 0.68, 4.8, 38], "600 K": [0.053, 0.52, 4.5, 37], "900 K": [0.047, 0.45, 4.2, 35]}, "conductivity_over_relaxation_time_by_axis_1e18_per_ohm_m_s": {"best conducting": {"300 K": [0.14, 1.2, 6.3, 46], "600 K": [0.079, 0.75, 5.9, 45], "900 K": [0.063, 0.6, 5.4, 44]}, "second": {"300 K": [0.051, 0.5, 4.4, 35], "600 K": [0.045, 0.44, 4.1, 34], "900 K": [0.042, 0.4, 3.8, 32]}, "third": {"300 K": [0.041, 0.37, 3.6, 32], "600 K": [0.036, 0.35, 3.5, 31], "900 K": [0.036, 0.34, 3.3, 30]}}, "undoped_seebeck_coefficient_microvolt_per_K": {"600 K": -456, "900 K": -309}, "undoped_seebeck_coefficient_with_scattering_by_density_of_states_microvolt_per_K": {"600 K": -710, "900 K": -475}, "undoped_seebeck_coefficient_by_axis_microvolt_per_K": {"best conducting": {"600 K": -362, "900 K": -261}, "second": {"600 K": -548, "900 K": -358}, "third": {"600 K": -482, "900 K": -318}}, "undoped_conductivity_over_relaxation_time_1e18_per_ohm_m_s": {"600 K": 0.00068, "900 K": 0.02}, "undoped_conductivity_over_relaxation_time_by_axis_1e18_per_ohm_m_s": {"best conducting": {"600 K": 0.00079, "900 K": 0.023}, "second": {"600 K": 0.00063, "900 K": 0.019}, "third": {"600 K": 0.00062, "900 K": 0.019}}, "undoped_carriers_of_each_sign_per_cm3": {"600 K": 2400000000000000.0, "900 K": 8.6e+16}, "fermi_level_below_the_valence_band_top_eV": {"300 K": [-0.04, 0.02, 0.13, 0.38], "600 K": [-0.17, -0.05, 0.1, 0.36], "900 K": [-0.33, -0.15, 0.05, 0.34]}, "conductivity_mass_in_electron_masses": {"300 K": [0.36, 0.42, 0.59, 0.75], "600 K": [0.53, 0.55, 0.63, 0.76], "900 K": [0.63, 0.63, 0.67, 0.8]}, "seebeck_mass_in_electron_masses": {"300 K": [0.39, 0.45, 0.76, 1.3], "600 K": [0.66, 0.69, 0.87, 1.4], "900 K": [0.89, 0.9, 1.0, 1.4]}, "highest_power_factor_over_relaxation_time_1e10_W_per_m_K2_s": {"300 K": 6.1, "600 K": 23, "900 K": 45}, "doping_at_that_power_factor_per_cm3": {"300 K": 1e+21, "600 K": 1e+21, "900 K": 1e+21}, "seebeck_coefficient_at_that_power_factor_microvolt_per_K": {"300 K": 40, "600 K": 79, "900 K": 112}, "with_a_coefficient_of_at_least_100_microvolt_per_K": {"highest_power_factor_over_relaxation_time_1e10_W_per_m_K2_s": {"300 K": 4.6, "600 K": 21}, "doping_at_that_power_factor_per_cm3": {"300 K": 9e+19, "600 K": 5e+20}, "seebeck_coefficient_at_that_power_factor_microvolt_per_K": {"300 K": 101, "600 K": 100}}, "gap_of_these_bands_eV": 0.84}, "structure": {"cell": {"a": 8.336, "b": 11.744, "c": 5.893, "beta": 134.89}, "sites": [["Cu", "2a", 0, 0, 0], ["Cu", "2b", 0, 0.2748, 0.5], ["In", "2a", 0, 0.5055, 0], ["Ga", "2b", 0, 0.769, 0.5], ["Te", "4c", 0.2236, 0.1433, 0.9858], ["Se", "4c", 0.2354, 0.8826, 0.4725]], "relaxed_in": "r²SCAN+rVV10", "starting_structure": "a calculated one from the Materials Project"}, "ground_state": {"method": "r²SCAN+rVV10", "program": "dft", "energy_above_hull_meV_per_atom": 34, "magnetic_order": "none"}, "notes_on_the_results": {"notes": ["The bands are r²SCAN's, corrected by a fit to HSE06's own levels at 39 k-points. Near the edges the fit misses a point that is left out of it by about 7 meV, on average.", "The bands have a gap of 0.84 eV, against a gap of 0.26 eV in r²SCAN with spin–orbit coupling. HSE06 was made self-consistent on a thin k-mesh, which can widen a narrow gap by about 0.05 eV.", "Within 0.3 eV of their top, the valence bands have maxima at Γ (one valley).", "The undoped crystal's own electrons and holes change the coefficient by 10 μV/K or more up to 10¹⁸ per cm³ at 900 K, and the second set's often at heavier doping and lower temperature too. Those values hang on the gap, and on giving electrons and holes the same relaxation time.", "The undoped values hang on the gap, and the coefficient above all on the assumption that electrons and holes have the same relaxation time. At 600 and 900 K they hold only for a perfect crystal, since a real one's defects can outnumber so few carriers. At 300 K the gap is too wide for the sums to give them.", "The highest power factor is sought among the dopings of 10¹⁷ to 10²¹ per cm³ that give the coefficient the carriers' own sign, and leave the Fermi level within 0.5 eV of the gap. At 300, 600 and 900 K it is still rising at one of those limits. At 300 and 600 K its coefficient is under 100 μV/K in size, so the carriers' own conduction of heat would leave a poor thermoelectric."]}, "run_times": {"this_property": ["r²SCAN single point, 2 runs (8 atoms): 21 s (48 k-points) and 23 s (200 k-points) on 4 vCPUs.", "r²SCAN single point with band energies (8 atoms, 128 k-points, bands at 180 k-points): 18 s on 16 vCPUs (AMD EPYC).", "r²SCAN single point with band energies (8 atoms, 128 k-points, bands at 5 k-points): 15 s on 4 vCPUs (AMD EPYC).", "r²SCAN+SOC single point with band energies, 6 runs (8 atoms, 96 k-points): from 24 s (bands at 8 k-points) to 59 s (bands at 90 k-points) on 16 vCPUs (AMD EPYC), summing to 4.7 min.", "Gaussian-process model of a hybrid's correction to the bands, 3 runs: 2 to 3 s each on 4 vCPUs, summing to 7 s.", "HSE06+SOC single point with band energies, 2 runs (8 atoms, 16 k-points, light settings): 4.0 min (bands at 13 k-points) and 4.3 min (bands at 18 k-points) on 16 vCPUs (AMD EPYC).", "BoltzTraP2, band interpolation and Boltzmann transport (8 atoms, 10 bands, 273 irreducible k-points): 17 s on 4 vCPUs (Intel Xeon).", "BoltzTraP2, band interpolation and search for valleys (8 atoms, 10 bands, 273 irreducible k-points): 20 s on 4 vCPUs (Intel Xeon).", "Together these used 3.7 vCPU-hours."]}}